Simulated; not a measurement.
{"formula": "IrSbXeF12", "space_group": "Cc", "property": "magnetic ordering temperature, exchange couplings and magnons", "method": {"name": "r²SCAN+rVV10 fit to collinear orders' energies, with a classical Monte Carlo", "program": "The DFT code and UppASD 6.0.2", "known_error": "On insulators in our tests, it came within a quarter of the measured ordering temperature for 8 of 17, and was mostly too high."}, "notes": ["These values belong to the calculated collinear order, which may well not be the real one, and another order would have others.", "The couplings are from the energies of collinear orders, with the relaxed crystal held. 14 runs were made, in cells of up to 60 atoms. The k-meshes have 20 to 40 points.", "The Curie–Weiss temperature is much rougher than an ordering temperature, and can have the wrong sign where couplings compete.", "A coupling's neighbours are the number of such pairs that an atom of its first site has, on average.", "With the same couplings, quantum spins S would have mean-field and Curie–Weiss temperatures (S + 1)/S times as large as these classical ones.", "The values leave out spin–orbit coupling.", "The remaining notes are on the crystal's structure and ground state.", "The ground state's two gaps alone don't show whether spin–orbit coupling has inverted the bands.", "Without a U, the gap in r²SCAN+rVV10 of a compound with moments on an open d shell can be several times too narrow.", "With spin–orbit coupling a gap in r²SCAN+rVV10 is usually too narrow, unless the bands are inverted, so it needn't be nearer the real one than the gap without.", "The magnetic orders were compared without spin–orbit coupling, which is strong on Ir, and can change which is lowest.", "r²SCAN+rVV10 can choose the wrong magnetic order, or give one to a crystal that really has none."], "caution": "Some of these results are doubtful; see the notes after them.", "structure": {"cell": {"a": 5.693, "b": 20.453, "c": 7.958, "beta": 89.72}, "sites": [["Ir", "4a", 0, 0.2504, 0], ["Sb", "4a", 0.2447, 0.416, 0.4169], ["Xe", "4a", 0.2448, 0.0848, 0.4175], ["F", "4a", 0.0132, 0.3908, 0.2635], ["F", "4a", 0.0139, 0.4247, 0.584], ["F", "4a", 0.2193, 0.3177, 0.0054], ["F", "4a", 0.2383, 0.1885, 0.9838], ["F", "4a", 0.2394, 0.4948, 0.8615], ["F", "4a", 0.2409, -0.0008, 0.3183], ["F", "4a", 0.2403, 0.1859, 0.5223], ["F", "4a", 0.2524, 0.3193, 0.4897], ["F", "4a", 0.4717, 0.392, 0.2572], ["F", "4a", 0.4788, 0.428, 0.5791], ["F", "4a", 0.4769, 0.2412, 0.2705], ["F", "4a", 0.4941, 0.2587, 0.7299]], "relaxed_in": "r²SCAN+rVV10", "starting_structure": "a calculated one from the Materials Project"}, "values": {"neel_temperature_K": 4.1, "mean_field_temperature_K": 10.0, "curie_weiss_temperature_K": -10, "model_keeps_the_order": true, "magnon_bandwidth_meV": 2.6, "fastest_magnon_speed_km_per_s": 1.6, "mean_spins_with_what_they_induce_μB": {"Ir": 2.0}, "chief_couplings": [{"pair": "Ir–Ir", "distance_Å": 4.88, "neighbours": 2, "spins": "opposed", "J_meV": -0.66}, {"pair": "Ir–Ir", "distance_Å": 4.9, "neighbours": 2, "spins": "opposed", "J_meV": -0.65}, {"pair": "Ir–Ir", "distance_Å": 5.69, "neighbours": 2, "spins": "parallel", "J_meV": -0.02}]}, "ground_state": {"method": "r²SCAN+rVV10", "program": "dft", "energy_above_hull_meV_per_atom": 39, "magnetic_order": "antiferromagnetic"}, "notes_on_the_results": {"notes": ["They are fitted to E = −Σ J e·e over pairs of unit vectors, so a positive J favours parallel spins. There are 5 couplings, out to 10.6 Å, which take in those of longer bonds. Of the couplings, 2 are too small to tell from none, and taken as none. The fit has no separate term for one bond within that reach, at 9.40 Å, so its coupling is either missing or taken in by others. The fit misses the energies by 0.00 meV per spin, where those energies span 2.6 meV per spin.", "All of one atom's couplings add up to: Ir +2.58 meV. In such a sum each counts as positive where it favours this order. In the model, parallel spins lie 2.6 meV per spin above this order, with the structure held.", "In the model this order is stable against every small turn, so no spiral, canting or other order lies lower.", "In one direction its order has next to no stiffness, since its layers or chains are hardly coupled or since couplings cancel, and a lone layer or chain of such spins never quite orders. So the Monte Carlo's figure is only an estimate: the temperature at which the order spreads across the finite sample that was simulated, or across one of its layers. Whether and where the real crystal orders would depend on its anisotropy and on quantum fluctuations, which are left out.", "The magnons are from linear spin-wave theory without anisotropy. The long waves' speed in the slowest direction couldn't be settled.", "The remaining notes are on the crystal's structure and ground state.", "The crystal's relaxation moved far from the starting structure."]}, "run_times": {"this_property": ["r²SCAN+rVV10 single point, 14 runs (spin-polarised): from 37 s (30 atoms, 40 k-points) to 2.6 min (60 atoms, 24 k-points) on 16 vCPUs (Intel Xeon), summing to 16 min.", "UppASD, classical Heisenberg Monte Carlo temperature scan with the model's ground state and spin waves (2 spins and 6 couplings per cell, supercells of some thousands of spins): 48 s on 16 vCPUs (AMD EPYC).", "Together these used 4.4 vCPU-hours."]}}